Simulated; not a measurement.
{"formula": "NbNi3Pt4", "space_group": "I4/mmm", "property": "relaxed structure and formation energy", "method": {"name": "r²SCAN", "program": "dft", "known_error": "On magnetic metals in our tests, it missed measured formation enthalpies by 0.08 eV per atom and volumes by 2% on average. Its competing phases and elements may have used any of our builds. Put on one zero, their energies agreed within 0.13 meV per atom in nine of ten, but about one magnetic run in fifty ended in another state."}, "notes": ["A learned potential took the relaxation's first steps, and DFT finished it. No distortion of lower symmetry was looked for, except any that an order of spins or orbitals brings, so the crystal may be unstable against one.", "The values with spin–orbit coupling rest on a further run, with no atom moved and the spins started along c. All the others leave it out.", "The hull is built from a list of measured and predicted phases of these elements, in the same method. Most of those were relaxed by a learned potential and then loosely by DFT, which in a few left the potential's cell as it was.", "In our tests the cohesive energies of 22 transition metals missed by 0.4 eV per atom on average, and a compound carries its elements' errors in proportion.", "The states at the Fermi level are averaged over about 0.1 eV.", "A label such as Ni1 counts that element's sites, in the structure's order.", "The formation energy is relative to bcc Nb, ferromagnetic fcc Ni and fcc Pt.", "Our list of phases has no other structure of this formula, so none was compared.", "r²SCAN can give a metal moments that are too large, or that the real one lacks, and can choose the wrong order."], "caution": "Some of these results are doubtful; see the notes after them.", "structure": {"cell": {"a": 3.864, "c": 14.843}, "sites": [["Nb", "2a", 0, 0, 0], ["Ni", "2b", 0, 0, 0.5], ["Ni", "4e", 0, 0, 0.2533], ["Pt", "8g", 0, 0.5, 0.1272]], "relaxed_in": "r²SCAN", "before_relaxation": {"source": "a calculated one from the Alexandria database", "space_group": "I4/mmm", "cell": {"a": 3.892, "c": 15.004}, "sites": [["Nb", "2a", 0, 0, 0], ["Ni", "2b", 0, 0, 0.5], ["Ni", "4e", 0, 0, 0.2529], ["Pt", "8g", 0, 0.5, 0.1273]]}}, "values": {"formation_energy_eV_per_atom": -0.366, "energy_above_hull_meV_per_atom": 41, "cohesive_energy_eV_per_atom": 5.75, "band_gap_eV": 0.0, "states_at_fermi_level_per_eV_per_atom": 0.69, "unenhanced_sommerfeld_coefficient_mJ_per_K2_per_mol_of_atoms": 1.62, "density_g_per_cm3": 15.73, "volume_Å3_per_atom": 13.85, "magnetic_order": "antiferromagnetic", "kind_of_order_is_decided_in_this_method": false, "net_moment_μB_per_formula_unit": 0.0, "formation_energy_with_spin_orbit_eV_per_atom": -0.358, "band_gap_with_spin_orbit_eV": 0.0, "states_at_fermi_level_with_spin_orbit_per_eV_per_atom": 0.71, "dimensions_of_bonding": 3, "is_polar": false, "nearest_neighbours_Å": {"Ni–Pt": 2.62, "Nb–Pt": 2.7}, "neighbours": {"Nb": "8 Pt at 2.70 Å and 4 Ni at 2.73 Å [cuboctahedron]", "Ni1": "8 Pt at 2.70 Å and 4 Nb at 2.73 Å [cuboctahedron]", "Ni2": "8 Pt (4 at 2.62 and 4 at 2.69 Å) and 4 Ni at 2.73 Å [cuboctahedron]", "Pt": "6 Ni (2 at 2.62, 2 at 2.69 and 2 at 2.70 Å), 2 Nb at 2.70 Å and 4 Pt at 2.73 Å [cuboctahedron]"}, "shortest_distances_of_other_pairs_Å": {"Nb–Nb": 3.86}, "lowest_mixture_of_other_formulas": [{"formula": "NbPt3", "space_group": "Pmmn", "share_of_atoms": 0.5, "formation_energy_eV_per_atom": -0.724, "structure_is_from": "the Materials Project"}, {"formula": "Ni3Pt", "space_group": "Pm-3m", "share_of_atoms": 0.5, "formation_energy_eV_per_atom": -0.09, "structure_is_from": "the Materials Project"}], "energy_above_that_mixture_meV_per_atom": 41}, "notes_on_the_results": {"notes": ["The magnetic order is undecided, since the lowest states are too close to rank with confidence.", "In its magnetic order, a distortion strains the crystal by up to 0.3%, which is averaged out in the structure that is given."]}, "run_times": {"relaxation_and_ground_state": ["The learned potential PET-OMat, first guess at the structure, which DFT may not use (8 atoms): 8 s on 4 vCPUs (Intel Xeon).", "r²SCAN single point, 10 runs: from 10 s (8 atoms, 400 k-points, light settings) to 44 s (16 atoms, 196 k-points, spin-polarised, light settings) on 4 vCPUs (AMD EPYC), summing to 4.0 min.", "r²SCAN single point, 9 runs (spin-polarised): from 13 s (16 atoms, 200 k-points, light settings) to 54 s (32 atoms, 128 k-points, light settings) on 16 vCPUs (AMD EPYC), summing to 4.4 min.", "r²SCAN relaxation, 2 runs (spin-polarised, 5 steps): 12 s (8 atoms, 400 k-points) and 33 s (16 atoms, 200 k-points) on 16 vCPUs (AMD EPYC).", "r²SCAN single point with band energies (16 atoms, 400 k-points, bands at 190 k-points, spin-polarised): 69 s on 16 vCPUs (AMD EPYC).", "r²SCAN single point with density of states (16 atoms, 100 k-points, 800-point k-mesh for the density of states, spin-polarised): 33 s on 16 vCPUs (AMD EPYC).", "r²SCAN+SOC single point with density of states (16 atoms, 100 k-points, 800-point k-mesh for the density of states): 1.8 min on 16 vCPUs (AMD EPYC).", "Together these used 2.6 vCPU-hours."]}}